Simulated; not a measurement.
{"formula": "Cs3ErY2Te6", "space_group": "C2/m", "property": "refractive index and optical absorption", "method": {"name": "r²SCAN+rVV10 by independent particles, moved to HSE06's gap, without excitons, local fields, phonons or spin–orbit coupling", "program": "our DFT code", "known_error": "We have no test with 4f electrons held in the core, and in our tests on 54 other crystals with direct gaps over 1.2 eV, it missed the refractive index measured below the gap by 3% on average."}, "notes": ["If p, d or f levels of Te form a band edge, spin–orbit coupling mixes them, which can brighten a weak or forbidden transition, though not one that parity forbids. The 4f electrons of Er are held in the core, so every transition from or to them is missing, and the real crystal can absorb light below these onsets.", "The onsets share the error of HSE06's gap. In our tests on six semiconductors with 4f electrons in the core, HSE06's gap was narrower than the measured one, mostly an edge of absorption, by 0.35 eV on average and by up to 0.6.", "Coordinates of k are in the reciprocal axes of the conventional cell.", "The remaining notes are on the crystal's structure and ground state.", "Er is calculated as trivalent, with its 4f electrons held in the core, so their moment and levels are left out. Its PAW file is pslibrary's, regenerated with an added f projector that was set by agreement with VASP.", "The gap in r²SCAN+rVV10 is typically 20 to 30% too narrow, by our tests.", "With spin–orbit coupling a gap in r²SCAN+rVV10 is usually too narrow, so it needn't be nearer the real one than the gap without.", "The ground state's values with spin–orbit coupling are our DFT code's without it, plus the changes that VASP finds in r²SCAN, since our DFT code can't add it with our PAW files that hold 4f electrons in the core."], "caution": "Some of these results are doubtful; see the notes after them.", "values": {"refractive_index_at_long_wavelengths": 2.45, "electronic_permittivity": 6.02, "refractive_index_at_589_nm": 2.72, "refractive_index_at_589_nm_by_polarisation": {"perpendicular to the ab plane": 2.6, "along a": 2.78, "along b": 2.78}, "birefringence_at_long_wavelengths": 0.098, "birefringence_at_589_nm": 0.181, "abbe_number": null, "onset_of_direct_absorption_at_1_per_μm_eV": 2.86, "onset_above_band_gap_eV": 0.93, "onset_of_direct_absorption_at_10_per_μm_eV": 2.95, "direct_absorption_at_589_nm_per_μm": 0, "efficiency_of_an_ideal_solar_cell_0.5_μm_thick_by_direct_absorption_percent": 4.1}, "structure": {"cell": {"a": 7.774, "b": 13.466, "c": 9.224, "beta": 106.32}, "sites": [["Cs", "2a", 0, 0, 0], ["Cs", "4g", 0, 0.3323, 0], ["Er", "2d", 0, 0.5, 0.5], ["Y", "4h", 0, 0.1666, 0.5], ["Te", "4i", 0.2331, 0, 0.6913], ["Te", "8j", 0.2289, 0.3347, 0.6908]], "relaxed_in": "r²SCAN+rVV10", "starting_structure": "a calculated one from the Alexandria database"}, "ground_state": {"method": "r²SCAN+rVV10", "program": "our DFT code", "energy_above_hull_meV_per_atom": 1, "magnetic_order_without_4f_moments": "none"}, "notes_on_the_results": {"notes": ["Every transition is moved up by 0.43 eV, which makes the least direct gap 2.59 eV, as in HSE06. The band gap in HSE06 is 1.93 eV, and without phonons nothing is absorbed between the two.", "The transition across r²SCAN+rVV10's least direct gap, at a point near k = (0.51, 0.28, −0.46), is forbidden or nearly so: its Kane energy 2|p|²/m is under 0.01 eV. The first transition at that point whose mean Kane energy is 1 eV or more lies 0.40 eV higher.", "The polarisations' onsets lie close together: their spread, from where one reaches 1 per μm to where all do, is 0.01 eV.", "Up to 10 eV, the mean ε₂, smoothed by 0.1 eV, has peaks of 9.6 at 3.3 eV, 8.7 at 5.3 eV and 7.8 at 6.2 eV.", "The mean index rises by 0.3169 from 656 to 486 nm, for an Abbe number of 5.4, which doesn't count, since the crystal absorbs at or near those wavelengths.", "Sunlight (AM1.5G) offers 16.1 mA/cm² above the band gap of 1.93 eV, of which a film 500 nm thick on a mirror, with no reflection at its front, absorbs 2.8 by direct transitions. With only the radiative loss of a perfect absorber with that gap, a film's efficiency would be 4.1%. With so indirect a gap a real film also absorbs with a phonon's help, as silicon does, and could be far more efficient.", "Spin–orbit coupling, which is left out, narrows the least direct gap by an estimated 0.13 eV, and may move the onsets by as much.", "The remaining notes are on the crystal's structure and ground state.", "The ground state's band edges weren't searched for again with spin–orbit coupling, so its gap with that may be too wide."]}, "run_times": {"this_property": ["Our DFT code, HSE06 single point with band energies (12 atoms, 3×3×3 k-mesh, bands at 8 k-points): 9.6 min on 16 vCPUs (Intel Xeon).", "Our DFT code, r²SCAN+rVV10 single point with independent-particle optics (12 atoms, 40 k-points, 20-point k-mesh for the optics, 171 bands, k·p interpolation between the k-points): 4.8 min on 4 vCPUs (Intel Xeon).", "Our DFT code, r²SCAN+rVV10 single point with independent-particle optics (12 atoms, 40 k-points, 1 k-point for the optics, 41 empty bands): 41 s on 4 vCPUs (Intel Xeon).", "Together these used 2.9 vCPU-hours."]}}